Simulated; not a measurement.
{"material": "amorphous SiO₂/largely crystalline HfO₂ with an oxide layer of 50% Mo and 50% Y", "family": "dipole layers between amorphous silica and largely crystalline hafnia", "design": {"dopant": "Y", "codopant": "Mo", "share": 50}, "added_cations_1e14_per_cm2": {"Mo": 3.63, "Y": 3.63}, "method": "Learned potentials made this structure. NEP89 quenched the two films, and PET-MAD relaxed them, and then, with every mass set to 25 u, melted the middle of the stack at 5000 K, held it at 3200 K for 4.5 ps, cooled it to 1400 K in 9 ps and then to 100 K, and relaxed it. r²SCAN at 500 eV (PAW, Γ point, dipole correction) then relaxed it for up to 12 steps, towards 0.12 eV/Å. Atoms tagged 0 stayed where the potentials put them, and those tagged 2 moved as one body. The undoped stacks' and crystalline oxides' values were calculated beforehand in the DFT code, with the same PAW files. A threshold shift is the vacuum step of a blank, which is the same stack with a layer of HfO₂, less this stack's.", "check_against_measurements": "This method missed its check: for six elements, differences between mean shifts were 0.32 V off, where 0.25 was allowed and predicting no change gives 0.44. That supports a large change's direction, and not its size. The other quantities are unchecked. No measured shift was compared for Mo. Measured with Y alone, in other stacks: −0.14 V for 0.1 nm of its oxide, and −0.22 V for 0.7 nm (Zheng et al., IEEE Transactions on Electron Devices, 2022).", "limits": "There is no silicon channel, gate metal or fixed charge, and the layer was put at the interface by hand. The potentials have no explicit long-range electrostatics. PET-MAD's energies favour large dipoles more than r²SCAN's do, so it probably exaggerates differences between layers. The slab's free faces can set its gap. The melt's height is fixed by an assumed volume for each oxide, which the added thickness mostly repeats.", "note": "This is one small glass. Its step scatters from glass to glass by 0.6 to 1.2 V, depending on the layer, so only the mean of many is a prediction. A state's shares are as the DFT code divides it among the atoms, and another division would give other shares.", "zero_of_the_shifts": "The blank only adds HfO₂ to HfO₂, which should shift nothing, yet its vacuum step lies 0.26 ± 0.05 V from that of the stack with no layer, for an unknown cause. So the zero of these shifts is unsure by about that much, and those from the blank were mostly more negative than the measured ones. This layer's mean shift is negative from the blank and positive from the stack with no layer, so the calculation doesn't show which way it moves a threshold.", "threshold_shift_of_all_cells_V": {"mean": -0.226, "standard_error": 0.074, "cells": 128, "mean_from_the_stack_with_no_layer": 0.039}, "r2SCAN": {"vacuum_step_hafnia_less_silica_eV": -2.314, "slab_gap_eV": 2.76, "highest_filled_state_shares": {"O": 0.95, "Si": 0.01, "Hf": 0.02, "Mo": 0.0, "Y": 0.01}, "lowest_empty_state_shares": {"O": 0.4, "Si": 0.0, "Hf": 0.03, "Mo": 0.55, "Y": 0.02}, "threshold_shift_V": 1.287, "largest_force_left_eV_per_angstrom": 0.436, "dopants": {"Mo": {"effective_coordination_number": 3.77, "oxygen_bond_angstrom": 1.769, "share_of_its_oxygens_on_Si": 0.06, "share_of_its_oxygens_on_Hf": 0.5}, "Y": {"effective_coordination_number": 4.79, "oxygen_bond_angstrom": 2.24, "share_of_its_oxygens_on_Si": 0.37, "share_of_its_oxygens_on_Hf": 0.42}}, "Si_O_Si_bridges": 44, "oxygens_on_one_Si": 8, "O_O_bonds": 0}, "structure_from_the_learned_potentials": {"cell_angstrom": [10.5, 10.5, 30.0], "elements": "O Si O Si O O O O O O Si O Si O O O O Si O Si O O O Si O O Si O O O O Si Si Si O O Si O Si O O O O O O O Si Si Si O Si O Si Si O Si O O O O Si O Si Si O O O O O O Si O O Hf O O O O O O O Hf O O Hf O O Hf Hf Hf Hf O O O O O Hf O O O O O Hf O Hf Hf Hf O Hf O Hf Hf O O O Hf O Hf Hf O O O O Hf O O O O O O Hf O O Hf O O Hf O O Hf Hf O O O O O O Mo Mo O Mo Y Mo O O O O O O Y O O Y O O O O Y O O", "tags": "10001100010110110101101110011001111100011100111000100111100001000000010011211212221112221112221121211221212112211211211221221222211222112112221111111111111111111111111111", "positions_angstrom": [[9.328, 2.806, 10.88], [8.499, 0.38, 6.436], [6.005, 5.307, 8.028], [9.253, 5.872, 6.971], [7.614, 1.294, 12.485], [7.094, 3.592, 9.686], [2.183, 1.842, 8.217], [8.112, 10.235, 7.879], [0.698, 2.908, 6.296], [6.115, 8.979, 9.212], [9.8, 2.844, 7.143], [9.015, 5.256, 10.423], [2.228, 2.152, 9.787], [5.594, 0.103, 7.41], [3.325, 3.842, 12.179], [9.16, 0.274, 10.568], [1.512, 9.627, 7.885], [6.293, 8.281, 10.655], [10.091, 1.973, 8.48], [8.846, 6.796, 9.916], [4.566, 4.286, 9.909], [7.318, 10.379, 5.424], [6.76, 0.848, 9.9], [3.202, 4.564, 10.737], [7.098, 9.354, 11.611], [7.854, 5.862, 6.139], [1.434, 7.113, 6.122], [6.939, 2.896, 14.628], [2.818, 8.476, 9.825], [1.994, 0.681, 5.856], [9.397, 4.352, 7.51], [9.288, 9.851, 14.959], [9.976, 1.583, 10.06], [3.702, 2.245, 12.229], [10.06, 0.499, 15.896], [4.873, 7.877, 11.332], [5.011, 2.874, 6.221], [5.503, 6.865, 5.921], [4.252, 7.87, 5.929], [7.276, 7.041, 10.357], [2.278, 8.145, 12.368], [1.004, 1.381, 10.534], [9.069, 6.907, 8.234], [4.816, 9.271, 5.213], [9.836, 7.677, 10.816], [2.931, 6.117, 10.877], [6.775, 2.583, 13.007], [2.5, 8.381, 8.277], [2.096, 2.129, 6.612], [8.59, 2.023, 6.414], [3.244, 7.686, 11.183], [5.71, 4.23, 5.64], [5.738, 3.947, 8.904], [8.189, 3.946, 10.809], [7.389, 3.893, 12.243], [7.648, 0.319, 11.193], [2.032, 3.777, 9.921], [1.685, 7.072, 7.741], [0.053, 6.23, 6.003], [9.991, 10.393, 6.13], [1.025, 9.971, 6.355], [8.024, 3.592, 17.383], [6.66, 10.376, 8.592], [6.28, 5.552, 6.427], [3.852, 8.416, 7.396], [5.303, 1.534, 5.339], [3.381, 3.003, 6.187], [5.571, 2.79, 7.766], [1.128, 8.597, 5.527], [2.602, 8.017, 18.755], [5.718, 0.02, 5.786], [2.946, 6.941, 5.436], [1.177, 2.612, 20.773], [8.249, 9.446, 19.19], [6.436, 9.224, 22.967], [7.532, 5.735, 15.884], [0.208, 5.414, 16.482], [6.433, 3.977, 22.969], [5.255, 5.07, 14.613], [8.186, 3.651, 24.78], [8.186, 8.902, 24.78], [4.684, 5.091, 23.262], [1.883, 3.835, 14.637], [1.247, 0.028, 21.111], [9.951, 1.437, 20.635], [9.934, 9.225, 22.964], [1.192, 1.209, 24.727], [8.184, 10.34, 23.254], [1.155, 4.064, 19.363], [2.882, 1.349, 20.687], [6.352, 6.738, 20.72], [9.938, 1.25, 22.773], [4.686, 1.209, 24.726], [2.932, 3.978, 22.969], [7.61, 8.486, 17.573], [2.718, 1.418, 13.162], [4.686, 10.339, 23.255], [4.67, 7.764, 20.599], [1.183, 3.649, 24.787], [10.048, 10.499, 19.186], [1.177, 7.822, 20.909], [6.435, 6.501, 22.778], [2.934, 7.755, 24.359], [2.794, 5.288, 19.128], [2.934, 2.502, 24.354], [4.759, 4.387, 18.991], [9.935, 2.504, 24.355], [1.12, 5.301, 21.085], [1.09, 9.198, 19.479], [1.18, 8.902, 24.781], [1.185, 5.089, 23.262], [9.873, 6.632, 20.622], [3.514, 2.755, 19.451], [2.937, 1.255, 22.767], [8.3, 2.554, 20.757], [2.978, 6.694, 20.634], [4.68, 3.649, 24.783], [6.504, 1.233, 20.596], [9.266, 2.073, 17.038], [9.938, 3.974, 22.968], [8.178, 1.212, 24.724], [4.681, 6.306, 17.699], [1.191, 6.461, 24.731], [1.184, 10.341, 23.254], [8.255, 0.078, 21.101], [2.939, 6.505, 22.775], [2.933, 9.229, 22.972], [9.934, 6.501, 22.777], [8.187, 6.461, 24.733], [10.054, 7.953, 18.868], [8.043, 4.018, 19.378], [6.433, 1.251, 22.768], [4.686, 8.898, 24.78], [6.436, 7.753, 24.359], [4.657, 5.243, 21.032], [8.055, 7.849, 20.507], [9.935, 7.757, 24.356], [9.7, 8.286, 15.255], [4.646, 0.52, 21.143], [6.433, 2.504, 24.352], [8.187, 5.091, 23.26], [4.685, 6.458, 24.737], [8.031, 0.797, 17.738], [5.319, 3.927, 17.06], [10.146, 10.094, 13.54], [2.209, 0.722, 15.994], [6.152, 2.973, 19.61], [0.372, 4.602, 14.917], [2.873, 1.473, 17.404], [10.061, 2.653, 18.817], [6.369, 4.399, 15.672], [0.913, 1.359, 14.194], [3.582, 7.568, 17.204], [1.915, 3.0, 17.496], [2.519, 7.055, 15.984], [0.004, 5.779, 13.644], [9.889, 5.207, 19.16], [6.594, 5.485, 19.158], [4.587, 1.393, 17.117], [0.198, 7.968, 12.743], [7.709, 10.107, 15.087], [8.22, 5.347, 21.15], [6.383, 10.205, 16.774], [4.492, 8.97, 16.633], [6.397, 10.261, 19.274], [2.432, 0.329, 18.837], [9.884, 3.032, 15.066], [9.07, 7.027, 16.861], [3.546, 1.733, 10.651], [5.248, 2.195, 12.699]]}, "structure_after_r2SCAN": {"cell_angstrom": [10.5, 10.5, 30.0], "elements": "O Si O Si O O O O O O Si O Si O O O O Si O Si O O O Si O O Si O O O O Si Si Si O O Si O Si O O O O O O O Si Si Si O Si O Si Si O Si O O O O Si O Si Si O O O O O O Si O O Hf O O O O O O O Hf O O Hf O O Hf Hf Hf Hf O O O O O Hf O O O O O Hf O Hf Hf Hf O Hf O Hf Hf O O O Hf O Hf Hf O O O O Hf O O O O O O Hf O O Hf O O Hf O O Hf Hf O O O O O O Mo Mo O Mo Y Mo O O O O O O Y O O Y O O O O Y O O", "tags": "10001100010110110101101110011001111100011100111000100111100001000000010011211212221112221112221121211221212112211211211221221222211222112112221111111111111111111111111111", "positions_angstrom": [[9.377, 2.771, 10.869], [8.499, 0.38, 6.436], [6.005, 5.307, 8.028], [9.253, 5.872, 6.971], [7.708, 1.255, 12.407], [7.1, 3.572, 9.676], [2.183, 1.842, 8.217], [8.112, 10.235, 7.879], [0.698, 2.908, 6.296], [6.167, 8.948, 9.186], [9.8, 2.844, 7.143], [9.08, 5.207, 10.369], [2.252, 2.146, 9.786], [5.594, 0.103, 7.41], [3.384, 3.843, 12.15], [9.185, 0.238, 10.476], [1.512, 9.627, 7.885], [6.355, 8.232, 10.615], [10.091, 1.973, 8.48], [8.909, 6.758, 9.893], [4.559, 4.305, 9.887], [7.318, 10.379, 5.424], [6.754, 0.833, 9.905], [3.21, 4.575, 10.727], [7.143, 9.312, 11.571], [7.854, 5.862, 6.139], [1.434, 7.113, 6.122], [7.175, 2.794, 14.541], [2.87, 8.478, 9.812], [1.994, 0.681, 5.856], [9.397, 4.352, 7.51], [9.042, 9.804, 14.434], [9.997, 1.553, 10.025], [3.764, 2.255, 12.202], [9.656, 0.648, 15.195], [4.945, 7.799, 11.285], [5.011, 2.874, 6.221], [5.503, 6.865, 5.921], [4.252, 7.87, 5.929], [7.349, 6.999, 10.357], [2.407, 8.209, 12.353], [1.022, 1.369, 10.568], [9.069, 6.907, 8.234], [4.816, 9.271, 5.213], [9.935, 7.607, 10.767], [2.899, 6.122, 10.879], [6.861, 2.53, 12.924], [2.5, 8.381, 8.277], [2.096, 2.129, 6.612], [8.59, 2.023, 6.414], [3.315, 7.684, 11.154], [5.71, 4.23, 5.64], [5.738, 3.947, 8.904], [8.237, 3.918, 10.758], [7.474, 3.852, 12.202], [7.692, 0.261, 11.133], [2.027, 3.762, 9.949], [1.685, 7.072, 7.741], [0.053, 6.23, 6.003], [9.991, 10.393, 6.13], [1.025, 9.971, 6.355], [7.741, 3.895, 16.744], [6.66, 10.376, 8.592], [6.28, 5.552, 6.427], [3.852, 8.416, 7.396], [5.303, 1.534, 5.339], [3.381, 3.003, 6.187], [5.571, 2.79, 7.766], [1.128, 8.597, 5.527], [2.198, 8.07, 18.011], [5.718, 0.02, 5.786], [2.946, 6.941, 5.436], [0.914, 2.812, 19.838], [7.98, 9.625, 18.517], [6.11, 9.404, 22.267], [7.184, 6.012, 15.36], [0.329, 5.37, 16.496], [6.107, 4.158, 22.268], [5.367, 4.78, 13.83], [7.86, 3.832, 24.079], [7.86, 9.083, 24.08], [4.358, 5.272, 22.562], [2.482, 4.44, 14.66], [0.918, 0.236, 20.437], [9.693, 1.65, 19.898], [9.608, 9.406, 22.264], [0.866, 1.389, 24.027], [7.858, 10.521, 22.554], [0.672, 4.367, 18.435], [2.589, 1.531, 19.978], [6.012, 6.914, 20.012], [9.612, 1.431, 22.072], [4.36, 1.389, 24.026], [2.606, 4.159, 22.269], [7.371, 8.558, 16.97], [2.744, 1.478, 13.137], [4.36, 10.52, 22.554], [4.301, 7.889, 19.838], [0.857, 3.83, 24.087], [9.789, 10.698, 18.478], [0.907, 8.018, 20.27], [6.109, 6.682, 22.077], [2.608, 7.936, 23.658], [2.495, 5.307, 18.506], [2.608, 2.683, 23.654], [4.444, 4.488, 18.332], [9.609, 2.685, 23.655], [0.7, 5.487, 20.312], [0.816, 9.381, 18.83], [0.854, 9.083, 24.081], [0.859, 5.27, 22.561], [9.534, 6.864, 19.985], [3.45, 2.702, 18.673], [2.611, 1.436, 22.066], [8.022, 2.714, 20.127], [2.635, 6.803, 19.93], [4.354, 3.83, 24.082], [6.179, 1.355, 19.888], [8.828, 2.251, 16.227], [9.612, 4.155, 22.268], [7.852, 1.393, 24.024], [4.236, 6.39, 16.958], [0.865, 6.642, 24.03], [0.857, 10.522, 22.553], [7.944, 0.247, 20.392], [2.613, 6.686, 22.074], [2.607, 9.41, 22.272], [9.608, 6.681, 22.077], [7.86, 6.641, 24.032], [9.748, 8.165, 18.29], [7.717, 4.18, 18.788], [6.107, 1.432, 22.068], [4.36, 9.079, 24.08], [6.11, 7.933, 23.659], [4.34, 5.39, 20.368], [7.71, 8.029, 19.86], [9.609, 7.938, 23.656], [9.579, 8.327, 14.913], [4.345, 0.641, 20.476], [6.107, 2.684, 23.652], [7.861, 5.271, 22.559], [4.359, 6.639, 24.036], [7.699, 0.954, 17.052], [5.039, 4.06, 16.425], [9.993, 9.943, 13.06], [1.805, 0.688, 15.54], [5.906, 3.131, 18.954], [0.836, 4.714, 14.862], [2.641, 1.547, 16.787], [9.615, 2.881, 18.058], [6.28, 4.5, 15.22], [0.713, 1.23, 13.558], [3.188, 7.684, 16.464], [1.678, 3.08, 16.891], [2.052, 7.226, 15.261], [0.221, 5.811, 13.634], [9.368, 5.525, 18.468], [6.241, 5.646, 18.48], [4.309, 1.436, 16.311], [0.333, 7.874, 12.662], [7.45, 9.934, 14.473], [7.864, 5.518, 20.486], [6.088, 10.204, 16.089], [4.15, 9.053, 15.922], [6.086, 10.37, 18.572], [2.248, 0.383, 18.23], [10.395, 3.122, 14.652], [8.843, 7.013, 16.438], [3.583, 1.728, 10.628], [5.322, 2.137, 12.663]]}, "run_times": ["melt and quench of 2 cells with the learned potential PET-MAD, 64 runs (170 atoms): 2,051 to 5,493 s each on 4 vCPUs (AMD EPYC, Intel Xeon).", "r²SCAN relaxation, 128 runs (170 atoms): 131 to 1,350 s each on 16 vCPUs (AMD EPYC, Intel Xeon).", "HSE06 single point, 4 runs (170 atoms): 487 to 845 s each on 16 vCPUs (AMD EPYC, Intel Xeon)."]}